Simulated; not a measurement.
{"formula": "Hf2Rh4Pt2B", "space_group": "I4/mmm", "property": "electric field gradients and quadrupole couplings", "method": {"name": "r²SCAN", "program": "dft", "known_error": "These runs use's own PAW data, which differ from the ground state's."}, "notes": ["The gradients are for atoms at rest. Vzz is the tensor's principal value of largest size. A coupling is the size of eQVzz/h, for the isotope's tabulated quadrupole moment Q (Stone, IAEA, INDC(NDS)-0833, 2021).", "Spin–orbit coupling is left out, which can move the gradients at and beside Hf and Pt. In our tests it moved some heavy elements' by next to nothing, and Bi's in Bi₂Se₃ by over half.", "We haven't compared a gradient at Pt with measurement, so the known error doesn't cover it."], "caution": "Some of these results are doubtful; see the notes after them.", "values": {"sites": {"Hf": {"Vzz_1e21_V_per_m2": 0.39, "asymmetry": 0.0, "isotope": "177Hf", "quadrupole_coupling_size_MHz": 31.7, "highest_NQR_line_MHz": 6.8}, "Rh": {"Vzz_1e21_V_per_m2": 2.42, "asymmetry": 0.86}, "Pt": {"Vzz_1e21_V_per_m2": -8.0, "asymmetry": 0.0, "Vzz_axis": "along c (towards a neighbouring B)"}, "B": {"Vzz_1e21_V_per_m2": 0.17, "asymmetry": 0.0, "isotope": "11B", "quadrupole_coupling_size_MHz": 0.168, "highest_NQR_line_MHz": 0.084}}}, "structure": {"cell": {"a": 5.725, "c": 7.969}, "sites": [["Hf", "4d", 0, 0.5, 0.25], ["Rh", "8h", 0.2547, 0.2547, 0], ["Pt", "4e", 0, 0, 0.2598], ["B", "2a", 0, 0, 0]], "relaxed_in": "r²SCAN", "starting_structure": "a calculated one from the Alexandria database"}, "ground_state": {"method": "r²SCAN", "program": "dft", "energy_above_hull_meV_per_atom": 0, "magnetic_order": "none"}, "notes_on_the_results": {"notes": ["By Löwdin's projections in the DFT code, Pt's d orbitals hold 8.87 electrons, and dxy + dx²−y² − (dxz + dyz)/2 − dz² is +0.15, with z along the axis of Vzz. These counts move charge from anions to cations, so they compare only between sites with like neighbours, and to about 0.03 electron. A positive imbalance makes Vzz more positive, but uneven p orbitals, which aren't counted, often outweigh it.", "The gradient at Pt is what is left of large parts that cancel.", "At Hf, Rh and B, a coarser mesh of k-points may change the gradient by up to a quarter, or by 0.04 × 10²¹ V/m² where it is small.", "Where the asymmetry is near 1, Vzz's sign and axis say little."]}, "run_times": {"this_property": ["r²SCAN single point with electric field gradients (9 atoms, 15×15×15 k-mesh): 53 s on 4 vCPUs (Intel Xeon).", "r²SCAN single point with electric field gradients on a coarser k-mesh as a check (9 atoms, 11×11×11 k-mesh): 96 s on 4 vCPUs (Intel Xeon).", "r²SCAN single point (9 atoms, 9×9×9 k-mesh): 34 s on 4 vCPUs (AMD EPYC).", "Together these used 12 vCPU-minutes."]}}